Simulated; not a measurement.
{"formula": "V5W5Cr2", "space_group": "C2/m", "property": "orbital make-up of the electronic states", "method": {"name": "r²SCAN, with Löwdin's projections of the states", "program": "our DFT code", "known_error": "In our tests on 61 crystals, our DFT code and VASP agreed within 0.05 eV on a centre and 1 point on a share nine times in ten, but another choice of orbitals often changes a share by 10 to 60% of itself, and typically moves a centre by 0.1 eV, or by 0.3 for an early metal's d and 0.7 for a metal's p."}, "notes": ["Our DFT code projects the states on free atoms' orbitals, made orthogonal by Löwdin's method, and our own script averages over energy, so counts and shares are approximate.", "A shell's centre is the mean energy of the middle 80% of its filled states, over all its element's atoms, and its marks are the means around their 10% and 90% points. Its count includes its share of the bonds, so a formally empty shell has one too.", "Energies are from the Fermi level, and states are counted down to −17 eV. A shell may have gaps between its marks, so its centre is a mean and needn't be a level. Weight in a distant band can pull a mark far out, and the centre too.", "Densities of states are of both spins, and are converged to about 5%, except beside narrow peaks and in dips. Those at the Fermi level are averaged over about 0.1 eV, so beside a steep edge they take in its tail.", "The rest of the states lies in shells that aren't named, such as most elements' outer s, or in no orbital, as between the atoms. Most metals' empty p shells aren't projected on, so their neighbours' counts and shares take in part of that weight.", "These states are calculated without spin–orbit coupling, which would split W 5d.", "The remaining notes are on the crystal's structure and ground state.", "r²SCAN puts the magnetic metals Cr, Fe and Co too low in energy beside many of their compounds, so one that has been made can seem unstable, most of all where that element is among its competing phases."], "structure": {"cell": {"a": 9.146, "b": 4.273, "c": 9.202, "beta": 110.19}, "sites": [["V", "2a", 0, 0, 0], ["V", "4i", 0.1627, 0, 0.4998], ["V", "4i", 0.2546, 0, 0.2538], ["W", "2d", 0, 0.5, 0.5], ["W", "4i", 0.3314, 0, 0.9973], ["W", "4i", 0.4152, 0, 0.7469], ["Cr", "4i", 0.0808, 0, 0.7492]], "relaxed_in": "r²SCAN", "starting_structure": "a calculated one from the Alexandria database"}, "values": {"filled_shells": {"V 3d": {"electrons_per_atom": 3.9, "centre_eV": -1.6, "lower_mark_eV": -3.7, "upper_mark_eV": -0.4}, "W 5d": {"electrons_per_atom": 5.1, "centre_eV": -2.52, "lower_mark_eV": -4.3, "upper_mark_eV": -0.8}, "Cr 3d": {"electrons_per_atom": 5.2, "centre_eV": -1.61, "lower_mark_eV": -3.7, "upper_mark_eV": -0.5}}, "states_at_the_fermi_level_per_eV_per_atom": 0.64, "mean_states_per_eV_per_atom_in_ranges_from_the_fermi_level": {"−1.5 to 0 eV": 1.38, "−0.3 to 0 eV": 0.84, "0 to 0.3 eV": 0.53, "0 to 1.5 eV": 0.63}, "shares_at_the_fermi_level_percent": {"V 3d": 49, "W 5d": 20, "Cr 3d": 14, "the rest": 18}, "states_at_the_fermi_level_per_eV_per_atom_of_its_element": {"V 3d": 0.75, "W 5d": 0.3, "Cr 3d": 0.53}}, "ground_state": {"method": "r²SCAN", "program": "our DFT code", "energy_above_hull_meV_per_atom": 62, "magnetic_order": "none"}, "notes_on_the_results": {"notes": ["Within 1.5 eV of the Fermi level the density of states, per eV and atom and averaged over about 0.1 eV, is highest (1.82) at −0.85 eV. It stays above half of that from −2.48 to −0.23 eV, which reaches beyond those 1.5 eV. Within 1.5 eV of the Fermi level it is lowest (0.43) at +0.55 eV."]}, "run_times": {"this_property": ["Our DFT code, r²SCAN single point with density of states (12 atoms, 10×10×10 k-mesh, 18×18×18 k-mesh for the density of states): 2.5 min on 16 vCPUs (AMD EPYC)."]}}